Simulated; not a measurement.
{"formula": "PdS", "space_group": "P4_2/m", "property": "doping limits", "method": {"name": "r²SCAN supercells of the charged native defects, at one k-point, corrected for their size, and set against HSE06's band edges", "program": "VASP 6.6.1, with our DFT code for the band edges and the permittivity, and pydefect 0.10.1 for the correction", "known_error": "Where two crystals' limits differed by 0.75 eV or more, the one with the lower value had reached the higher measured carrier density in 26 of 26 p-type pairs, mostly against three oxides, and 36 of 47 n-type ones, and in wide gaps the limits can be too hopeful by 0.7 eV or more."}, "notes": ["A limit is the Fermi level at which the first of these native defects costs nothing, and says nothing of whether a dopant dissolves or is shallow."], "caution": "Some of these results are doubtful; see the notes after them.", "structure": {"cell": {"a": 6.474, "c": 6.636}, "sites": [["Pd", "2c", 0, 0.5, 0], ["Pd", "2e", 0, 0, 0.25], ["Pd", "4j", 0.4681, 0.2573, 0], ["S", "8k", 0.193, 0.3079, 0.2287]], "relaxed_in": "r²SCAN", "starting_structure": "a measured one from the Crystallography Open Database"}, "values": {"host_band_gap_eV": 0.85, "p_type_limit_above_valence_band_eV": -0.63, "n_type_limit_below_conduction_band_eV": -1.16, "growth_for_these_limits": "the best for each doping", "are_only_lower_bounds": true}, "ground_state": {"method": "r²SCAN", "program": "our DFT code", "energy_above_hull_meV_per_atom": 0, "magnetic_order": "none"}, "notes_on_the_results": {"notes": ["The limits are from vacancies of Pd and S; interstitial Pd and S; the antisites S on Pd and Pd on S. Net charges are in brackets, with any spin. With its electrons paired, each is taken at its usual charges, or, if it has none, at growing charges of both signs, up to one that is too great for it, and beyond 4 only as far as its ions' full charges lead. Unpaired electrons are tried where one of those states has a level for them. A listed state needn't be the defect's stable one anywhere in the gap, and at a high charge may include carriers that the host traps beside it. The supercell has 64 atoms, and its images lie 11.3 Å apart. There, at one mean-value k-point, away from Γ, VASP relaxed 52 defect structures with PBEsol, and then, with r²SCAN, each defect's best at each charge that it held. A relaxation stops, often at its first step in the second functional, once it is predicted to gain under 4 meV more in the first or 8 meV in the second, and that gain is counted. One that runs out of steps may have up to 50 meV left. The size correction (after Kumagai and Oba) uses a static permittivity of 18 to 20 by axis, from our DFT code's perturbation theory with r²SCAN. That functional gives this crystal a direct gap of only 0.29 eV, so the permittivity is a rough one, from a coarse k-mesh that avoids the points of high symmetry.", "Aligned by the mean electrostatic potential, HSE06's valence-band top lies 0.56 eV below r²SCAN's, and its conduction-band bottom 0.14 eV above r²SCAN's, whose gap is 0.15 eV with the supercell's settings. The chemical potentials are bounded by the crystal's competing phases, calculated in our DFT code with r²SCAN at 0 K. Any lower form of its own formula is ignored.", "p-type limit: −0.63 eV, counted from the valence-band top into the gap, and so inside the band. Only with the Fermi level there would the S vacancy (2+) and S on Pd (2+) cost nothing. This is in the growth that favours p-type doping most, with chemical potentials, counted from the elements at 0 K, of −0.74 eV for Pd and −0.20 eV for S.", "In that growth, with the Fermi level at the valence-band top, the formation energies, in the order in which the donors would pin it, are 1.26 eV for the S vacancy (2+), 1.26 eV for S on Pd (2+), 1.28 eV for interstitial Pd (2+), 1.07 eV for S on Pd (+, spin 1/2), 3.01 eV for Pd on S (2+), 1.85 eV for interstitial Pd (+, spin 1/2), 1.86 eV for the S vacancy (+, spin 1/2) and 2.91 eV for Pd on S (+, spin 1/2). Where a defect costs more at a greater charge, by these energies it never takes that charge with the Fermi level in the gap. Around the S vacancy (2+), its 4 nearest Pd (at first 2.33 to 2.36 Å away) move by under 0.05 Å on average.", "n-type limit: −1.16 eV, counted from the conduction-band bottom into the gap, and so inside the band. Only with the Fermi level there would the Pd vacancy (2−) cost nothing. This is in the growth that favours n-type doping most, with chemical potentials, counted from the elements at 0 K, of −0.08 eV for Pd and −0.85 eV for S, in equilibrium with solid Pd₁₆S₇ from the Materials Project.", "In that growth, with the Fermi level at the conduction-band bottom, the formation energies, in the order in which the acceptors would pin it, are 2.32 eV for the Pd vacancy (2−) and 2.85 eV for the Pd vacancy (−, spin 1/2). Around the Pd vacancy (2−), its 4 nearest S (at first 2.36 Å away) move by under 0.05 Å on average.", "Interstitial Pd (3+), S on Pd (4+), S on Pd (3+), Pd on S (4+) and Pd on S (3+) are left out, since each doesn't hold that charge here, and takes electrons from the valence band or from distant atoms. The S vacancy (2−), the S vacancy (−), interstitial S (2−), interstitial S (−), S on Pd (2−), S on Pd (−), Pd on S (2−) and Pd on S (−) are left out, since each doesn't hold that charge here, and gives electrons to the conduction band or to distant atoms. Whether a defect holds a charge was tested only in PBEsol or r²SCAN, so a state that is left out might be held with the Fermi level between r²SCAN's band edge and HSE06's. Both limits lie beyond r²SCAN's own band edges, so such a state could pin the Fermi level sooner. A hole or an electron in a wide orbital that is made of a band's own states is taken to move with that band's edge from r²SCAN to HSE06. The formation energies above include that change, which is 1.12 eV for S on Pd (2+), 0.56 eV for S on Pd (+, spin 1/2), 1.12 eV for Pd on S (2+), 0.56 eV for Pd on S (+, spin 1/2) and 0.56 eV for the Pd vacancy (−, spin 1/2). Far inside a band, a charge state that wasn't calculated can form first. So may one that the defect doesn't hold at the band's edge. Such a limit can therefore be too hopeful, by up to about 1 eV.", "A separate study of interstitial S found a state at a charge of +2 that isn't counted here. In the same growth it would put the p-type limit at −0.27 eV, so the one that is given may be too hopeful.", "The remaining notes are on the crystal's structure and ground state.", "In r²SCAN, a gap as narrow as this crystal's is often half the real one, or less."]}, "run_times": {"this_property": ["Our DFT code, r²SCAN single point (16 atoms, 36 k-points): 7 s on 4 vCPUs (Intel Xeon 6975P-C).", "Our DFT code, HSE06 single point with band energies (16 atoms, 54 k-points, bands at 4 k-points): 82 s on 16 vCPUs (AMD EPYC).", "Our DFT code, HSE06 single point (16 atoms, 54 k-points): 77 s on 16 vCPUs (Intel Xeon).", "Our DFT code, r²SCAN single point with band energies (16 atoms, 5×5×5 k-mesh, bands at 4 k-points): 16 s on 4 vCPUs (Intel Xeon Platinum 8488C).", "Our DFT code, r²SCAN DFPT permittivity and Born charges with their ground state (16 atoms, 32 k-points): 11 min on 4 vCPUs (Intel Xeon Platinum 8488C).", "Our DFT code, r²SCAN DFPT Γ-point phonons with their ground state (16 atoms, 32 k-points): 68 min on 4 vCPUs (Intel Xeon Platinum 8259CL).", "pydefect, finite-size charge corrections, 62 runs: 2 to 3 s each on 4 vCPUs, summing to 2.5 min.", "Its runs, timed or not, include those on the perfect crystal, and any on an element, but not those behind its hull of competing phases."]}}